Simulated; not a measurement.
{"formula": "CuFeP2O7", "space_group": "P1", "property": "infrared spectrum", "method": {"name": "PBEsol+U (U = 7 eV on Cu and 3.5 eV on Fe), from the harmonic vibrations at Γ and the Born charges", "program": "dft", "known_error": "In our tests of r²SCAN on 200 measured infrared and Raman lines of 41 crystals, half of the frequencies were within 1.6% and nine in ten within 7%, soft ones worst, but no intensity was compared with a measurement; none of those tests was on a magnet or was in PBEsol+U."}, "notes": ["By symmetry, the optical modes are 14A + 16B, seen in both Raman and infrared spectra.", "Only a few kinds of bond are examined in naming a mode's motion, so it may also stretch others.", "The magnetic order has less symmetry than the atoms, and the modes are averaged over its domains, so any splitting that it causes is left out.", "The lines are at their harmonic, transverse frequencies. Stability away from Γ wasn't calculated. Intensities are areas, averaged over directions and for a mole of the formula as it's written. A relative one has the largest as 100. Brackets give the direction of the field that is absorbed. Only the main shares of the kinetic energy are given.", "The remaining notes are on the crystal's structure and ground state.", "r²SCAN binds monovalent Cu in oxides too weakly against divalent Cu and the metal, by about 0.1 eV for each Cu atom in our test against measurement. So it makes Cu₂O unstable against CuO and Cu, though the real one is stable.", "r²SCAN+U can choose the wrong magnetic order, or give one to a crystal that really has none.", "With a U, an order of the d orbitals can distort a crystal far more than it really does."], "caution": "Some of these results are doubtful; see the notes after them.", "values": {"infrared_active_lines": 30, "strongest_line_cm-1": 1009, "its_intensity_km_per_mol": 2352, "total_intensity_km_per_mol": 11463, "highest_polar_longitudinal_frequency_cm-1": 1186, "lines": [{"frequency_cm-1": 49, "symmetry": "B (⊥ b)", "relative_intensity": 2, "raman_active": true, "kinetic_energy": "Cu 77%"}, {"frequency_cm-1": 113, "symmetry": "A (∥ b)", "relative_intensity": 0, "raman_active": true, "kinetic_energy": "O 47%, Cu 39%"}, {"frequency_cm-1": 116, "symmetry": "B (⊥ b)", "relative_intensity": 0, "raman_active": true, "kinetic_energy": "Cu 50%, O 27%, Fe 16%"}, {"frequency_cm-1": 136, "symmetry": "A (∥ b)", "relative_intensity": 0, "raman_active": true, "kinetic_energy": "O 69%, Cu 23%", "motion": "bends P₂O₇ groups"}, {"frequency_cm-1": 149, "symmetry": "B (⊥ b)", "relative_intensity": 1, "raman_active": true, "kinetic_energy": "O 79%, Cu 18%", "motion": "bends P₂O₇ groups"}, {"frequency_cm-1": 188, "symmetry": "B (⊥ b)", "relative_intensity": 0, "raman_active": true, "kinetic_energy": "O 92%", "motion": "turns P₂O₇ groups"}, {"frequency_cm-1": 209, "symmetry": "A (∥ b)", "relative_intensity": 8, "raman_active": true, "kinetic_energy": "O 57%, Fe 37%"}, {"frequency_cm-1": 210, "symmetry": "B (⊥ b)", "relative_intensity": 20, "raman_active": true, "kinetic_energy": "Fe 66%, O 25%"}, {"frequency_cm-1": 236, "symmetry": "A (∥ b)", "relative_intensity": 5, "raman_active": true, "kinetic_energy": "O 67%, P 16%", "motion": "turns P₂O₇ groups"}, {"frequency_cm-1": 246, "symmetry": "B (⊥ b)", "relative_intensity": 27, "raman_active": true, "kinetic_energy": "O 44%, Fe 42%"}, {"frequency_cm-1": 322, "symmetry": "B (⊥ b)", "relative_intensity": 9, "raman_active": true, "kinetic_energy": "O 76%", "motion": "turns P₂O₇ groups"}, {"frequency_cm-1": 339, "symmetry": "B (⊥ b)", "relative_intensity": 7, "raman_active": true, "kinetic_energy": "O 85%", "motion": "bends P₂O₇ groups"}, {"frequency_cm-1": 339, "symmetry": "A (∥ b)", "relative_intensity": 15, "raman_active": true, "kinetic_energy": "O 71%, Fe 25%", "motion": "stretches Fe–O"}, {"frequency_cm-1": 362, "symmetry": "A (∥ b)", "relative_intensity": 0, "raman_active": true, "kinetic_energy": "O 91%", "motion": "bends P₂O₇ groups"}, {"frequency_cm-1": 407, "symmetry": "B (⊥ b)", "relative_intensity": 2, "raman_active": true, "kinetic_energy": "O 85%", "motion": "bends P₂O₇ groups"}, {"frequency_cm-1": 425, "symmetry": "A (∥ b)", "relative_intensity": 0, "raman_active": true, "kinetic_energy": "O 89%", "motion": "bends P₂O₇ groups"}, {"frequency_cm-1": 450, "symmetry": "B (⊥ b)", "relative_intensity": 25, "raman_active": true, "kinetic_energy": "O 68%, P 30%", "motion": "bends P₂O₇ groups"}, {"frequency_cm-1": 490, "symmetry": "A (∥ b)", "relative_intensity": 1, "raman_active": true, "kinetic_energy": "O 90%", "motion": "bends P₂O₇ groups"}, {"frequency_cm-1": 493, "symmetry": "A (∥ b)", "relative_intensity": 2, "raman_active": true, "kinetic_energy": "O 69%, P 28%", "motion": "bends P₂O₇ groups"}, {"frequency_cm-1": 502, "symmetry": "B (⊥ b)", "relative_intensity": 1, "raman_active": true, "kinetic_energy": "O 63%, P 30%", "motion": "bends P₂O₇ groups"}, {"frequency_cm-1": 546, "symmetry": "A (∥ b)", "relative_intensity": 3, "raman_active": true, "kinetic_energy": "O 69%, P 29%", "motion": "bends P₂O₇ groups"}, {"frequency_cm-1": 552, "symmetry": "B (⊥ b)", "relative_intensity": 17, "raman_active": true, "kinetic_energy": "O 72%, P 26%", "motion": "bends P₂O₇ groups"}, {"frequency_cm-1": 691, "symmetry": "A (∥ b)", "relative_intensity": 6, "raman_active": true, "kinetic_energy": "P 56%, O 44%", "motion": "stretches P–O symmetrically"}, {"frequency_cm-1": 887, "symmetry": "B (⊥ b)", "relative_intensity": 77, "raman_active": true, "kinetic_energy": "O 81%, P 19%", "motion": "stretches P–O"}, {"frequency_cm-1": 986, "symmetry": "A (∥ b)", "relative_intensity": 29, "raman_active": true, "kinetic_energy": "O 65%, P 35%", "motion": "stretches P–O"}, {"frequency_cm-1": 997, "symmetry": "B (⊥ b)", "relative_intensity": 6, "raman_active": true, "kinetic_energy": "O 93%", "motion": "stretches P–O antisymmetrically"}, {"frequency_cm-1": 1009, "symmetry": "B (⊥ b)", "relative_intensity": 100, "raman_active": true, "kinetic_energy": "O 59%, P 40%", "motion": "stretches P–O antisymmetrically"}, {"frequency_cm-1": 1028, "symmetry": "A (∥ b)", "relative_intensity": 0, "raman_active": true, "kinetic_energy": "O 67%, P 32%", "motion": "stretches P–O"}, {"frequency_cm-1": 1067, "symmetry": "B (⊥ b)", "relative_intensity": 42, "raman_active": true, "kinetic_energy": "O 61%, P 38%", "motion": "stretches P–O antisymmetrically"}, {"frequency_cm-1": 1080, "symmetry": "A (∥ b)", "relative_intensity": 81, "raman_active": true, "kinetic_energy": "O 68%, P 32%", "motion": "stretches P–O"}]}, "structure": {"cell": {"a": 4.526, "b": 5.246, "c": 5.406, "alpha": 102.56, "beta": 99.16, "gamma": 100.17}, "sites": [["Cu", "1a", 0, 0, 0], ["Fe", "1a", 0.0027, 0.6259, 0.3877], ["P", "1a", 0.4217, 0.5039, 0.9059], ["P", "1a", 0.6048, 0.0837, 0.4915], ["O", "1a", 0.2282, 0.3736, 0.0716], ["O", "1a", 0.2493, 0.6463, 0.7397], ["O", "1a", 0.2993, 0.9255, 0.317], ["O", "1a", 0.5215, 0.2576, 0.7369], ["O", "1a", 0.7271, 0.6868, 0.0622], ["O", "1a", 0.7797, 0.2564, 0.3498], ["O", "1a", 0.8006, 0.9114, 0.6102]], "relaxed_in": "r²SCAN+U (U = 2.5 eV on Fe)", "starting_structure": "a calculated one from the Open Quantum Materials Database"}, "ground_state": {"method": "r²SCAN+U", "program": "dft", "energy_above_hull_meV_per_atom": 20, "magnetic_order": "antiferromagnetic"}, "notes_on_the_results": {"notes": ["In r²SCAN+U the gap is under 0.3 eV, so the crystal was relaxed again in PBEsol+U, with a U of 7 eV on Cu and 3.5 eV on Fe. These results are for that crystal, and the structure that is given is the one from which it began. The new cell is 0.8% smaller, with the space group C2, and its gap on the k-mesh is 1.07 eV. Any axes, sites and symmetries in these results are that group's.", "The second strongest line, at 1080 cm⁻¹, is 81% as strong as the strongest, so a small error could make them change places.", "The Born charges, as means over directions and each element's atoms, are 1.34 for Cu, 4.23 for Fe, 4.32 for P and −2.03 for O. A line's dipole needn't follow from the mean Born charges, since their principal values run from −3.92 to −1.08 for O.", "The remaining notes are on the crystal's structure and ground state.", "The crystal's relaxation began in space group C2 with 11 atoms in the primitive cell, and didn't keep that symmetry.", "The crystal has moments on Cu, which has no U, and in our tests on such compounds so narrow a gap in r²SCAN+U was typically a seventh of HSE06's."]}, "run_times": {"this_property": ["PBEsol+U single point, 2 runs (22 atoms, 40 k-points, spin-polarised): 34 to 40 s each on 4 vCPUs (Intel Xeon).", "PBEsol+U single point (22 atoms, 168 k-points, spin-polarised): 27 s on 16 vCPUs (AMD EPYC).", "PBEsol+U search for the lowest filling of the orbitals (22 atoms, 18 k-points, spin-polarised, light settings): 2.7 min on 4 vCPUs (Intel Xeon).", "PBEsol+U relaxation (22 atoms, 100 k-points, spin-polarised, 10 steps): 2.0 min on 16 vCPUs (Intel Xeon).", "PBEsol+U single point with band energies, 3 runs (22 atoms, 168 k-points, spin-polarised): from 44 s (bands at 15 k-points) to 84 s (bands at 170 k-points) on 16 vCPUs (Intel Xeon), summing to 3.4 min.", "PBEsol+U DFPT Γ-point phonons, permittivity and Born charges with their ground state (22 atoms, 112 k-points, further k-points of its own for the field's response, spin-polarised): 8.0 min on 16 vCPUs (Intel Xeon).", "Together these used 4.0 vCPU-hours."]}}